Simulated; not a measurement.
{"formula": "Zr3Pd4Bi4", "space_group": "Pm", "property": "Bader charges", "method": {"name": "r²SCAN, with Bader's analysis of the density", "program": "our DFT code", "known_error": "In our tests on over 100 crystals, our DFT code's and VASP's mean charges of an element differed by 0.01 e in the median, and by about 0.3 e at most, in perchlorates, where our DFT code's match a calculation with all the electrons."}, "notes": ["Sites are numbered by element in the order of the structure's list, and are given only where an element's atoms differ by 0.05 e or more.", "A Bader charge is not an oxidation state: in a salt it's usually smaller, and in an alloy it also counts how the atoms share the space.", "Our own script averages the atoms' charges, and gives any maximum of the density on a bond between two like atoms of a non-metal or metalloid to those atoms.", "Electrons between the atoms, as in an electride, count as an atom's unless the density has a maximum there.", "The values leave out spin–orbit coupling."], "values": {"mean_charges_e": {"Zr": 1.52, "Pd": -0.82, "Bi": -0.32}, "charges_of_unlike_sites_e": {"Zr1": 1.36, "Zr2": 1.56, "Zr3": 1.66, "Pd1": -0.74, "Pd2": -0.74, "Pd3": -1.05, "Pd4": -0.76, "Bi1": -0.28, "Bi2": -0.19, "Bi3": -0.24, "Bi4": -0.57}, "mean_basin_volumes_Å3": {"Zr": 15.9, "Pd": 21.2, "Bi": 29.3}}, "structure": {"cell": {"a": 7.074, "b": 4.461, "c": 7.914, "beta": 91.9}, "sites": [["Zr", "1a", 0, 0, 0], ["Zr", "1a", 0.4679, 0, 0.013], ["Zr", "1b", 0.5187, 0.5, 0.4582], ["Pd", "1a", 0.3737, 0, 0.6662], ["Pd", "1a", 0.7897, 0, 0.3325], ["Pd", "1b", 0.3018, 0.5, 0.1467], ["Pd", "1b", 0.5823, 0.5, 0.8116], ["Bi", "1a", 0.2011, 0, 0.3454], ["Bi", "1a", 0.7723, 0, 0.6699], ["Bi", "1b", 0.1829, 0.5, 0.7984], ["Bi", "1b", 0.7529, 0.5, 0.1411]], "relaxed_in": "r²SCAN", "starting_structure": "a calculated one from the Open Quantum Materials Database"}, "ground_state": {"method": "r²SCAN", "program": "our DFT code", "energy_above_hull_meV_per_atom": 110, "magnetic_order": "none"}, "notes_on_the_results": {"notes": ["The remaining notes are on the crystal's structure and ground state.", "The crystal lies 110 meV per atom above another structure of this formula, one from OQMD in space group I-42m."]}, "run_times": {"this_property": ["Our DFT code, r²SCAN single point with Bader charges (11 atoms, 360 k-points): 25 s on 16 vCPUs (AMD EPYC)."]}}